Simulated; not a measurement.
{"formula": "Eu3GdV4O16", "space_group": "C222", "property": "band gap", "method": {"name": "HSE06, without phonons or spin–orbit coupling", "program": "dft", "known_error": "We have no test on trivalent europium, whose empty 4f level may set the gap, and in our tests on three chalcogenides of divalent europium, whose gaps start from 4f levels, HSE06 was 1 to 1.5 eV narrower than the measured gap."}, "notes": ["Whether the gap is direct is left open, since the calculated cell is nearly 2 copies of a smaller one, whose bands it folds together.", "HSE06 with spin–orbit coupling isn't set up here for magnets.", "Spin–orbit coupling, which is left out, splits a partly filled f shell, and may change this gap markedly.", "The remaining notes are on the crystal's structure and ground state.", "r²SCAN puts Eu's filled 4f levels too high, which narrows the gap of a compound of divalent Eu or closes it, and its volume can be 5% too small. It also binds trivalent Eu too weakly, by about 0.6 eV for each Eu atom beyond its usual error, in our test against measurement.", "r²SCAN can choose the wrong magnetic order, or give one to a crystal that really has none."], "caution": "The crystal's structure or ground state is in some doubt; see the notes after the results.", "structure": {"cell": {"a": 6.355, "b": 10.274, "c": 10.2}, "sites": [["Eu", "2a", 0, 0, 0], ["Eu", "4k", 0.25, 0.25, 0.2505], ["Gd", "2c", 0.5, 0, 0.5], ["V", "2b", 0, 0.5, 0], ["V", "2d", 0, 0, 0.5], ["V", "4k", 0.25, 0.25, 0.7495], ["O", "8l", 0.0799, 0.3408, 0.6576], ["O", "8l", 0.078, 0.1605, 0.8413], ["O", "8l", 0.1715, 0.4102, 0.0919], ["O", "8l", 0.1722, 0.0902, 0.4089]], "relaxed_in": "r²SCAN", "starting_structure": "a guess, made by putting other elements into another crystal's structure, and relaxing or resizing it with learned potentials"}, "values": {"band_gap_eV": 3.46, "gap_type": null, "least_direct_gap_eV": null, "band_gap_with_spin_orbit_eV": null}, "ground_state": {"method": "r²SCAN", "program": "dft", "energy_above_hull_meV_per_atom": 0, "band_gap_eV": 0.58, "magnetic_order": "ferrimagnetic", "kind_of_order_is_decided_in_this_method": false}, "notes_on_the_results": {"notes": ["The remaining notes are on the crystal's structure and ground state.", "Its Eu has a moment of about 6 μB, which marks it as trivalent, or nearly so. The real trivalent ion has no moment in its ground state, since its orbital moment, which is left out here, cancels its spin. r²SCAN also puts its one empty majority-spin 4f level at or just above the Fermi level, which closes any real gap or makes it far too narrow.", "The magnetic order is undecided, since the lowest states are too close to rank with confidence."]}, "run_times": {"this_property": ["HSE06 single point with band energies (24 atoms, 24 k-points, bands at 8 k-points, spin-polarised): 4.5 min on 16 vCPUs (Intel Xeon)."]}}